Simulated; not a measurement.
{"formula": "Cu2Al2SeS3", "space_group": "C2", "property": "point defect", "of": {"defect": "Se on S's site", "site": ["S", "4c", 0.2501, 0.2652, 0.7413]}, "method": {"name": "r²SCAN supercell at one k-point, searched from several starting structures in PBEsol, corrected for its size, and set against HSE06's band edges", "program": "VASP 6.6.1, with our DFT code for the band edges and the permittivity, and pydefect 0.10.1 for the correction", "known_error": "This sort of defect wasn't checked systematically, but donors' levels deeper than 0.1 eV were 0.4 eV from measured ones on average, and anion vacancies' 0.6 eV; formation energies were 0.5 eV off for Schottky and Frenkel pairs, nearly all in halides, and a like calculation of neutral oxygen vacancies was 0.8 eV off."}, "notes": ["An electron that might trap itself beside it wasn't sought. Only the nearest neighbours are listed, so longer bonds may be left out. HSE06 often makes so wide a gap too narrow, by a few tenths of an eV or, in the widest, by over 2 eV, so levels may lie further from one edge or both than is given, and one just inside the true gap may be missed. The edges' error also passes into the formation energies of charged states, and of those with a shallow or localised carrier.", "The remaining notes are on the crystal's structure and ground state.", "r²SCAN puts Cu's and Ag's filled d levels too high, so such a compound's gap is typically 0.6 to 1.1 eV too narrow, and can close."], "structure": {"cell": {"a": 11.871, "b": 5.365, "c": 5.369, "beta": 116.57}, "sites": [["Cu", "4c", 0.1321, 0, 0.8676], ["Al", "4c", 0.1274, 0.5205, 0.3839], ["Se", "2a", 0, 0.2625, 0], ["S", "2b", 0, 0.7578, 0.5], ["S", "4c", 0.2501, 0.2652, 0.7413]], "relaxed_in": "r²SCAN", "starting_structure": "a calculated one from the Open Quantum Materials Database"}, "values": {"host_band_gap_eV": 2.85, "stable_charges": [0], "transition_levels": [], "formation_energy_with_fermi_level_at_valence_band_top_eV": {"0": 0.02, "-1": 3.53, "-2": 6.7}, "formation_energy_with_fermi_level_in_mid_gap_eV": 0.02, "growth_for_these_energies": {"favours_the_defect": "most", "chemical_potentials_from_elements_at_0_K_eV": {"Se": -1.0, "S": -1.43}, "in_equilibrium_with": ["the phases into which the crystal would decompose, in its place", "solid CuAlSe₂ from the Materials Project"]}}, "ground_state": {"method": "r²SCAN", "program": "our DFT code", "energy_above_hull_meV_per_atom": 5, "magnetic_order": "none"}, "notes_on_the_results": {"notes": ["Charges from +2 to −2 were calculated, in a supercell of 48 atoms whose images lie 10.0 Å apart. There, at one mean-value k-point, away from Γ, VASP relaxed 14 defect structures with PBEsol, and then, with r²SCAN, the best at each charge that the defect held. A relaxation stops, often at its first step in the second functional, once it is predicted to gain under 4 meV more in the first or 8 meV in the second, and that gain is counted. One that runs out of steps may have up to 50 meV left. The size correction (after Kumagai and Oba) uses a static permittivity of 8.1 to 8.4 by axis. Of two sites it is on the one that is lowest at a charge of 0, by 0.03 eV in PBEsol. Its other charges were started only there, and on another site its levels may differ.", "Aligned by the mean electrostatic potential, HSE06's valence-band top lies 0.79 eV below r²SCAN's, and its conduction-band bottom 0.03 eV above r²SCAN's, whose gap is 2.03 eV with the supercell's settings. Unless it is said below, a deep level stays put while those edges move, so its depth changes by that edge's shift.", "The defect is neutral at every Fermi level, with no level in the gap.", "At a charge of 0, it has 2 Al at 2.38 Å and 2 Cu at 2.42 Å, where S had 2 Al at 2.27 Å and 2 Cu at 2.30 Å.", "These energies put the crystal 5 meV per atom above its competing phases of other formulas, which is within the functional's error, so it is taken as level with them, which narrows the chemical potentials' range or fixes them."]}, "run_times": {"this_property": ["Our DFT code, r²SCAN single point (8 atoms, 60 k-points): 7 s on 4 vCPUs (AMD EPYC).", "Our DFT code, HSE06 single point with band energies (8 atoms, 60 k-points, bands at 2 k-points): 55 s on 16 vCPUs (AMD EPYC).", "Our DFT code, r²SCAN single point with band energies (8 atoms, 128 k-points, bands at 4 k-points): 12 s on 4 vCPUs (AMD EPYC).", "Our DFT code, r²SCAN DFPT Γ-point phonons, permittivity and Born charges with their ground state (8 atoms, 96 k-points, further k-points of its own for the field's response): 36 s on 16 vCPUs (AMD EPYC).", "pydefect, finite-size charge corrections, 14 runs: 2 to 3 s each on 4 vCPUs (AMD EPYC), summing to 31 s.", "Its runs, timed or not, include those on the perfect crystal, and any on an element, but not those behind its hull of competing phases."]}}